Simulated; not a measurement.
{"material": "amorphous As₁₅Ge₉Te₅₆S₂₀", "nominal_atomic_percent": {"As": 15.0, "Ge": 9.0, "S": 20.0, "Te": 56.0}, "how_its_cells_were_made": "A learned potential (a NEP) cooled 6 melts of about 100 atoms (starting temperature 1200 K) at 0.7 K/ps, under 0.3 GPa, and another, PET-MAD, annealed them. VASP, in r²SCAN+rVV10 without spin, then relaxed each glass's atoms and volume at 0 K. The melts were cooled under a load, which was chosen to bring six trial glasses near their measured densities. So fast a quench leaves more disorder than a real glass has, and the composition may really crystallise or unmix.", "cell": "Number 3 of 6. One cell's values scatter about the glass's.", "atoms_in_the_cell": {"As": 14, "Ge": 9, "S": 20, "Te": 55}, "structure": {"method": "A learned potential's quench, last relaxed in r²SCAN+rVV10 by our DFT code.", "cubic_cell_side_angstrom": 14.768, "positions_angstrom": {"As": [[13.38, 0.51, 13.22], [6.18, 13.7, 14.62], [3.57, 5.94, 6.45], [3.49, 8.11, 2.1], [12.24, 5.81, 12.74], [5.76, 6.69, 9.41], [4.68, 9.1, 5.58], [7.81, 0.04, 6.55], [8.6, 11.7, 5.11], [5.84, 9.0, 1.73], [10.55, 0.03, 10.5], [7.24, 10.43, 13.36], [4.68, 0.99, 5.14], [11.08, 12.25, 13.98]], "Ge": [[10.81, 4.5, 0.33], [12.66, 9.2, 13.03], [11.11, 4.97, 3.75], [0.13, 9.9, 3.69], [13.92, 7.06, 3.51], [14.34, 3.64, 3.36], [6.0, 5.9, 3.75], [7.61, 1.16, 12.33], [1.58, 2.42, 5.91]], "S": [[10.68, 6.09, 1.9], [3.44, 8.12, 7.18], [1.66, 2.48, 8.09], [12.84, 4.13, 14.15], [14.65, 5.48, 2.13], [13.33, 8.89, 2.4], [5.81, 5.84, 5.99], [12.16, 3.04, 3.34], [0.83, 7.95, 4.7], [5.82, 14.6, 12.57], [12.36, 6.39, 4.97], [12.98, 7.36, 14.23], [9.39, 14.54, 12.47], [6.47, 1.85, 6.31], [3.58, 2.97, 5.02], [9.99, 5.57, 13.33], [7.46, 4.3, 3.17], [0.17, 4.1, 5.46], [6.96, 7.87, 3.28], [12.82, 10.89, 14.49]], "Te": [[4.95, 11.45, 14.13], [13.99, 9.02, 7.27], [14.32, 6.26, 8.62], [11.11, 2.48, 11.27], [7.54, 2.91, 14.29], [1.9, 11.23, 2.3], [1.33, 3.5, 13.95], [10.41, 11.74, 8.0], [2.7, 7.97, 14.41], [2.46, 14.41, 12.13], [6.57, 12.51, 3.51], [11.6, 13.78, 6.53], [9.79, 2.17, 0.86], [0.76, 1.6, 2.3], [3.79, 5.53, 2.48], [3.55, 11.46, 5.54], [5.15, 12.87, 7.5], [0.73, 0.23, 4.78], [6.91, 8.02, 14.32], [10.84, 8.23, 9.59], [4.91, 5.39, 13.47], [12.72, 10.64, 9.23], [0.71, 3.37, 11.24], [12.8, 13.63, 11.29], [3.27, 12.02, 11.09], [9.29, 11.59, 1.04], [7.37, 14.23, 9.14], [9.93, 9.62, 4.36], [10.45, 12.8, 3.36], [14.68, 9.33, 11.38], [1.03, 14.17, 8.34], [4.53, 8.61, 10.75], [9.48, 5.61, 9.65], [12.92, 3.18, 9.39], [11.06, 4.79, 7.64], [0.62, 13.83, 14.09], [8.7, 7.94, 6.26], [1.55, 11.58, 8.9], [8.14, 0.04, 3.05], [0.56, 6.35, 11.16], [5.69, 1.66, 2.59], [3.87, 4.96, 8.88], [6.78, 5.29, 11.41], [3.59, 0.49, 8.03], [10.18, 1.34, 6.94], [1.27, 10.39, 14.52], [3.9, 2.78, 13.5], [8.99, 4.33, 5.15], [12.21, 14.16, 0.59], [4.13, 14.51, 1.31], [6.92, 9.87, 7.01], [6.86, 10.03, 10.77], [14.1, 11.44, 5.6], [6.99, 2.13, 9.99], [10.24, 9.3, 12.04]]}}, "density": {"method": "The volume that VASP's r²SCAN+rVV10 gave after the learned potential's quench.", "known_error": "It was about 4% under the measured density in 32 chalcogenide glasses and films.", "g_per_cm3": 4.83}, "thermal_conductivity": {"method": "Calculated by the harmonic theory of Allen and Feldman, in r²SCAN+rVV10 without spin, by our plane-wave PAW DFT code. That relaxed the cell's atoms again at its volume, to 0.003 eV/Å, and found its force constants by perturbation theory, at 300 eV and Γ. They were interpolated to 4×4×4 wavevectors. The long-ranged forces of the Born charges are left out in this cell, where the filled and empty levels at that k-point, which may be a defect's, lie within 0.5 eV, and the levels there are smeared by 0.05 eV. A mode's diffusivity sums its couplings to the others by the heat flux, and we gave that sum's delta function a Gaussian's standard deviation of 0.34 meV, which is four spacings of the lower half of the modes. The modes have Bose–Einstein statistics, and the structure is frozen at every temperature. Anharmonicity, the long free paths of sound waves, any electrons' heat and a film's interfaces are left out.", "known_error": "It usually reads low, and it failed its check on changes. For about 35 chalcogenide glasses and films at room temperature, it gave a median of about 0.75 of the measured value, and 0.6 to 1.15 for eight in ten. Most bulk selenides read about 0.7, as did Ge₂Sb₂Te₅, the best-measured film, while one laboratory's films and two Te-rich glasses mostly read high. It followed the changes among bulk Ge–Ga–Se glasses, but among like tellurides it did worse than assuming none. Other temperatures are unchecked, and many such glasses soften or crystallise below 600 K.", "cautions": ["Some of these results are doubtful; see the notes after them."], "at_300_k_w_per_m_k": 0.123, "along_x_y_and_z_at_300_k_w_per_m_k": [0.122, 0.126, 0.122], "by_temperature_w_per_m_k": {"100 K": 0.116, "150 K": 0.12, "200 K": 0.122, "250 K": 0.123, "300 K": 0.123, "400 K": 0.124, "500 K": 0.124, "600 K": 0.124}, "notes_on_the_results": {"cautions": ["In this cell, some interpolated modes away from Γ are imaginary, and are left out.", "In this cell, halving or doubling the Gaussian changes the value at 100 K by 11%."]}}, "run_times": ["r²SCAN+rVV10 relaxation, perturbation theory and Allen–Feldman sums in our DFT code (98 atoms): 987 s on 16 vCPUs (AMD EPYC)."]}